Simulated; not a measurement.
{"formula": "C38H32Cl4Si2", "space_group": "P-1", "property": "electric field gradients and quadrupole couplings", "method": {"name": "r²SCAN+rVV10", "program": "dft", "known_error": "In our tests on 74 crystals, 83 quadrupole couplings of various elements lay typically 10% from the measured ones, and within 25% four times in five, though small ones can be far off."}, "notes": ["The gradients are for atoms at rest. Vzz is the tensor's principal value of largest size. A coupling is the size of eQVzz/h, for the isotope's tabulated quadrupole moment Q (Stone, IAEA, INDC(NDS)-0833, 2021). A site's number counts its element's sites in the structure's order.", "Our tests had no ²H. Where water or a CH₃, NH₃ or NH₄ group turns, a measured coupling is an average, and can be far smaller.", "The remaining notes are on the crystal's structure and ground state.", "In a crystal of molecules, the gap in r²SCAN+rVV10 was typically 35 to 45% narrower than by G₀W₀ in our tests."], "caution": "Some of these results are doubtful; see the notes after them.", "values": {"sites": {"Si": {"Vzz_1e21_V_per_m2": 3.25, "asymmetry": 0.15}, "C1": {"Vzz_1e21_V_per_m2": -2.75, "asymmetry": 0.02}, "C2": {"Vzz_1e21_V_per_m2": -0.85, "asymmetry": 0.82}, "C3": {"Vzz_1e21_V_per_m2": -3.35, "asymmetry": 0.06}, "C4": {"Vzz_1e21_V_per_m2": 2.82, "asymmetry": 0.11}, "C5": {"Vzz_1e21_V_per_m2": 2.21, "asymmetry": 0.78}, "C6": {"Vzz_1e21_V_per_m2": -0.96, "asymmetry": 0.15}, "C7": {"Vzz_1e21_V_per_m2": 3.0, "asymmetry": 0.09}, "C8": {"Vzz_1e21_V_per_m2": 1.87, "asymmetry": 0.41}, "C9": {"Vzz_1e21_V_per_m2": 2.09, "asymmetry": 0.88}, "C10": {"Vzz_1e21_V_per_m2": -1.81, "asymmetry": 0.98}, "C11": {"Vzz_1e21_V_per_m2": 2.48, "asymmetry": 0.31}, "C12": {"Vzz_1e21_V_per_m2": -3.39, "asymmetry": 0.83}, "C13": {"Vzz_1e21_V_per_m2": 2.77, "asymmetry": 0.12}, "C14": {"Vzz_1e21_V_per_m2": -1.02, "asymmetry": 0.17}, "C15": {"Vzz_1e21_V_per_m2": 1.85, "asymmetry": 0.42}, "C16": {"Vzz_1e21_V_per_m2": -0.96, "asymmetry": 0.28}, "C17": {"Vzz_1e21_V_per_m2": 2.84, "asymmetry": 0.14}, "C18": {"Vzz_1e21_V_per_m2": -3.36, "asymmetry": 0.78}, "C19": {"Vzz_1e21_V_per_m2": 2.48, "asymmetry": 0.29}, "H1": {"Vzz_1e21_V_per_m2": 2.86, "asymmetry": 0.07, "isotope": "2H", "quadrupole_coupling_size_MHz": 0.198, "highest_NQR_line_MHz": 0.152}, "H2": {"Vzz_1e21_V_per_m2": 2.86, "asymmetry": 0.03, "isotope": "2H", "quadrupole_coupling_size_MHz": 0.198, "highest_NQR_line_MHz": 0.15}, "H3": {"Vzz_1e21_V_per_m2": 2.87, "asymmetry": 0.06, "isotope": "2H", "quadrupole_coupling_size_MHz": 0.198, "highest_NQR_line_MHz": 0.152}, "H4": {"Vzz_1e21_V_per_m2": 2.83, "asymmetry": 0.03, "isotope": "2H", "quadrupole_coupling_size_MHz": 0.196, "highest_NQR_line_MHz": 0.148}, "H5": {"Vzz_1e21_V_per_m2": 2.88, "asymmetry": 0.03, "isotope": "2H", "quadrupole_coupling_size_MHz": 0.199, "highest_NQR_line_MHz": 0.151}, "H6": {"Vzz_1e21_V_per_m2": 2.86, "asymmetry": 0.07, "isotope": "2H", "quadrupole_coupling_size_MHz": 0.198, "highest_NQR_line_MHz": 0.152}, "H7": {"Vzz_1e21_V_per_m2": 2.86, "asymmetry": 0.03, "isotope": "2H", "quadrupole_coupling_size_MHz": 0.198, "highest_NQR_line_MHz": 0.149}, "H8": {"Vzz_1e21_V_per_m2": 2.83, "asymmetry": 0.03, "isotope": "2H", "quadrupole_coupling_size_MHz": 0.195, "highest_NQR_line_MHz": 0.148}, "H9": {"Vzz_1e21_V_per_m2": 2.87, "asymmetry": 0.06, "isotope": "2H", "quadrupole_coupling_size_MHz": 0.198, "highest_NQR_line_MHz": 0.152}, "H10": {"Vzz_1e21_V_per_m2": 2.91, "asymmetry": 0.03, "isotope": "2H", "quadrupole_coupling_size_MHz": 0.201, "highest_NQR_line_MHz": 0.152}, "H11": {"Vzz_1e21_V_per_m2": 2.67, "asymmetry": 0.0, "isotope": "2H", "quadrupole_coupling_size_MHz": 0.184, "highest_NQR_line_MHz": 0.138}, "H12": {"Vzz_1e21_V_per_m2": 2.86, "asymmetry": 0.02, "isotope": "2H", "quadrupole_coupling_size_MHz": 0.197, "highest_NQR_line_MHz": 0.149}, "H13": {"Vzz_1e21_V_per_m2": 2.89, "asymmetry": 0.03, "isotope": "2H", "quadrupole_coupling_size_MHz": 0.2, "highest_NQR_line_MHz": 0.151}, "H14": {"Vzz_1e21_V_per_m2": 2.87, "asymmetry": 0.06, "isotope": "2H", "quadrupole_coupling_size_MHz": 0.198, "highest_NQR_line_MHz": 0.152}, "H15": {"Vzz_1e21_V_per_m2": 2.86, "asymmetry": 0.03, "isotope": "2H", "quadrupole_coupling_size_MHz": 0.198, "highest_NQR_line_MHz": 0.15}, "H16": {"Vzz_1e21_V_per_m2": 2.87, "asymmetry": 0.06, "isotope": "2H", "quadrupole_coupling_size_MHz": 0.198, "highest_NQR_line_MHz": 0.152}, "Cl1": {"Vzz_1e21_V_per_m2": 34.8, "asymmetry": 0.15, "Vzz_axis": "towards a neighbouring C", "isotope": "35Cl", "quadrupole_coupling_size_MHz": 68.7, "highest_NQR_line_MHz": 34.5}, "Cl2": {"Vzz_1e21_V_per_m2": 35.1, "asymmetry": 0.14, "Vzz_axis": "towards a neighbouring C", "isotope": "35Cl", "quadrupole_coupling_size_MHz": 69.3, "highest_NQR_line_MHz": 34.8}}}, "structure": {"cell": {"a": 7.49, "b": 9.922, "c": 12.606, "alpha": 111.08, "beta": 99.19, "gamma": 102.47}, "sites": [["Si", "2i", 0.118, 0.2587, 0.03], ["C", "2i", 0.0166, 0.0869, 0.7646], ["C", "2i", 0.0234, 0.9667, 0.3624], ["C", "2i", 0.0557, 0.1407, 0.8714], ["C", "2i", 0.0893, 0.2318, 0.3658], ["C", "2i", 0.097, 0.1384, 0.4249], ["C", "2i", 0.105, 0.7549, 0.9203], ["C", "2i", 0.1511, 0.388, 0.4287], ["C", "2i", 0.1667, 0.1986, 0.5473], ["C", "2i", 0.169, 0.902, 0.41], ["C", "2i", 0.1775, 0.0925, 0.6066], ["C", "2i", 0.2172, 0.4508, 0.5505], ["C", "2i", 0.2224, 0.3553, 0.6082], ["C", "2i", 0.2227, 0.7835, 0.3379], ["C", "2i", 0.2294, 0.4542, 0.0438], ["C", "2i", 0.2391, 0.9635, 0.5325], ["C", "2i", 0.2909, 0.198, 0.1123], ["C", "2i", 0.3465, 0.7234, 0.3877], ["C", "2i", 0.3597, 0.8988, 0.5801], ["C", "2i", 0.4146, 0.7799, 0.509], ["H", "2i", 0.034, 0.1817, 0.2711], ["H", "2i", 0.0812, 0.6693, 0.8314], ["H", "2i", 0.1447, 0.462, 0.3835], ["H", "2i", 0.1617, 0.8659, 0.9199], ["H", "2i", 0.1395, 0.4845, -0.0155], ["H", "2i", 0.1673, 0.7391, 0.2434], ["H", "2i", 0.2139, 0.7375, 0.9786], ["H", "2i", 0.2271, 0.0878, 0.1119], ["H", "2i", 0.2612, 0.5722, 0.6009], ["H", "2i", 0.2583, 0.5388, 0.1336], ["H", "2i", 0.2807, 0.1532, 0.6918], ["H", "2i", 0.3447, 0.2792, 0.2044], ["H", "2i", 0.3642, 0.46, 0.0202], ["H", "2i", 0.3907, 0.6318, 0.332], ["H", "2i", 0.4129, 0.1919, 0.0753], ["H", "2i", 0.4897, 0.2666, 0.4511], ["Cl", "2i", 0.2977, 0.4364, 0.7612], ["Cl", "2i", 0.4415, 0.9628, 0.7318]], "relaxed_in": "r²SCAN+rVV10", "starting_structure": "a measured one from the Crystallography Open Database"}, "ground_state": {"method": "r²SCAN+rVV10", "program": "dft", "energy_above_hull_meV_per_atom": 235, "magnetic_order": "none"}, "notes_on_the_results": {"notes": ["By Löwdin's projections, Cl1's p orbital along the axis of Vzz holds 1.28 electrons, and the two across it 1.93 each on average; Cl2's p orbital along the axis of Vzz holds 1.28 electrons, and the two across it 1.93 each on average. These counts move charge from anions to cations, so they compare only between sites with like neighbours, and to about 0.03 electron. In our tests such counts followed large changes of a gradient, but not always those of about 10%.", "Where the asymmetry is near 1, Vzz's sign and axis say little."]}, "run_times": {"this_property": ["r²SCAN+rVV10 single point with electric field gradients (76 atoms, 60 k-points): 27 s on 16 vCPUs (AMD EPYC).", "r²SCAN+rVV10 single point (76 atoms, 60 k-points): 53 s on 16 vCPUs (AMD EPYC).", "Together these used 21 vCPU-minutes."]}}